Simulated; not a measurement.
{"property": "formation energy and charge levels of a defect in a 2D semiconductor or insulator", "host": "monolayer WSSe (Janus 2H)", "formula": "WSSe", "defect": "Se on a site of S", "symbol": "Se_S", "series": ["Atoms on a site of S, in monolayer WSSe, with what is put in changing", "Monolayers with Se on the site of an anion, with the host changing"], "method": "Plane-wave PAW DFT in our DFT code, on a free-standing monolayer that repeats only in its plane, with no symmetry and no vibrations. r²SCAN+rVV10 made 56 rough relaxations in a cell of 48 sites at one k-point, from different sites, remade bonds, random moves and net spins, and from the lowest neutral shapes among 120 relaxations in the learned potential PET-MAD and in another. r²SCAN+rVV10 relaxed the lowest few at each charge in the main cell of 108 sites at Γ, and HSE06, which has no dispersion here, relaxed the lowest few of those, and each charge's shape at the next. r²SCAN+rVV10 also tried HSE06's lowest. rev-vdW-DF2 relaxed only r²SCAN+rVV10's lowest, or failing that HSE06's. Each of these three functionals has its own lattice, which is held. Forces were brought under 0.025 eV/Å. The charges from −2 to +2 were tried. The screened hybrid is a single point on HSE06's structure. It is r²SCAN with a share of exact exchange that follows the sheet's calculated screening, from 7% at short range to 100% at long range. Spin–orbit coupling is only in the values that name it, which are single points with any moment along the normal. Each listed charge's lowest state in the main cell was tested by our DFT code's search for lower electronic states. A charged cell is corrected to a lone defect by our own form of the dielectric-slab correction (after Komsa and others, Phys. Rev. X 4, 031044), with r²SCAN+rVV10's static polarisabilities and the far atoms' potentials.", "lab_check_and_known_error": "This kind missed its lab check for levels, sites and ionisation energies, and passed it for the type of doping. The levels were measured by tunnelling in Mo and W dichalcogenides on substrates, while these sheets are free, and are themselves uncertain by 0.1 to 0.35 eV. With spin–orbit shifts added, HSE06's one-electron levels missed 21 measured depths by 0.30 eV on average (14% of the gap, against a mark of 10%), mostly by being shallower, and ordered 87% of clearly different pairs rightly. Its charge transition levels missed 12 by 0.29 eV (15%), the screened hybrid's by 0.27 (14%), and both ordered only 55% rightly. HSE06 had the measured type of doping in 24 of 26 cases, and the site, shape or spin in 10 of 14, some of them measured on thicker crystals, and two hosts' ionisation energies missed by 3% on average. Before doubtful measurements were set aside those were 25 of 29, 10 of 15 and, for three hosts, 6%. No formation energy was checked against a measurement. In r²SCAN+rVV10, and mostly in Mo and W dichalcogenides, a cell about twice as large moved formation energies and levels by 0.02 eV on average (under 1% of the mean energy or gap), though a shallow carrier's can move by 0.2. In that functional VASP repeated 49 formation energies to 0.02 eV on average (0.7% of their mean size), and 99 levels to under 0.01 eV (0.3% of the gap). In 59 cases from across this kind, a search with three times the starts found an HSE06 state that was over 0.1 eV lower (4% of a typical gap) at 10 of 195 charges, by up to 0.85 eV, though at none in a Mo or W dichalcogenide.", "definitions": "A defect counts as named while its guests stay near their sites and no other atom leaves its own by most of a bond. Other defects of the same atoms, such as swaps, weren't searched in full. Charge transition levels are thermodynamic, between the lowest shapes and spins found at each charge, and include the weakly screened energy of charging a sheet in vacuum. Of the band gaps, only the screened hybrid's and G₀W₀'s have that energy too, so a level just beyond another method's edge (a negative depth) can be inside a free sheet's gap. The screened hybrid's depths can be a few tenths of an eV too large, as its gap is mostly wider than G₀W₀'s and lacks spin–orbit coupling. A substrate or a dielectric would narrow the gap, and make donors and acceptors shallower. A carrier spreads over the cell if its mean weight on the outer half of the atoms is over 60% of that on all. A charge that is only such a carrier isn't counted, and a method that doesn't hold a charge has no value for its levels. A defect that is positive at mid-gap acts as a donor, and one that is negative as an acceptor, while a neutral one may still be a deep trap. There two charges are given where a level lies within 0.1 eV, and a neutral defect's spread carrier counts as given up. The screening length is 2π times the in-plane polarisability. One-electron levels are Kohn–Sham eigenvalues above that method's valence band, aligned by the far atoms with no charge correction. They're among the ten bands on either side of the last filled one, less those that spread over the cell. Without spin or spin–orbit coupling each holds two electrons. HSE06's solid reservoirs have r²SCAN+rVV10's cells, which are scaled to its own minimum unless they hold layers, chains or molecules. In a limit that is rich in one of the host's elements, the monolayer sets the other's, and no further compound is considered. A method in which the monolayer is unstable against its elements has no such limits. Heights count from the bent sheet, and nearest atoms are in Å from the defect's middle, with z along the normal. Moments are Hirshfeld's. A small v is a vacancy.", "notes": ["At the charge +2, r²SCAN+rVV10 didn't hold a further hole at the defect.", "At the charge +1, r²SCAN+rVV10 didn't hold a further hole at the defect.", "At the charge -1, r²SCAN+rVV10 didn't hold a further electron at the defect.", "At the charge -2, r²SCAN+rVV10 didn't hold a further electron at the defect."], "host_values": {"vacuum": "Energies count from the mean of the two faces' vacuum levels. In HSE06 that of the S face, at positive z, lies 0.74 eV above the Se face's.", "lattice_constants_Å": {"HSE06": [3.222], "r²SCAN+rVV10": [3.234], "rev-vdW-DF2": [3.238]}, "bonds_in_HSE06_Å": {"W–S": [2.41], "W–Se": [2.52]}, "band_gap_eV": {"HSE06": 2.24, "screened hybrid": 2.76, "r²SCAN+rVV10": 1.85, "rev-vdW-DF2": 1.74, "r²SCAN+rVV10 with spin–orbit coupling": 1.58, "G₀W₀ from r²SCAN, on HSE06's structure": 2.54}, "valence_band_from_the_vacuum_eV": {"HSE06": -5.82, "screened hybrid": -6.12, "r²SCAN+rVV10": -5.67, "rev-vdW-DF2": -5.64, "r²SCAN+rVV10 with spin–orbit coupling": -5.43}, "static_screening_length_in_r²SCAN+rVV10_Å": 41.2, "formation_energy_eV_per_formula_unit": {"HSE06": -2.31, "r²SCAN+rVV10": -2.05, "rev-vdW-DF2": -1.95}}, "formation_energy_when_neutral_eV": {"from solid Se (P3_121) and α-S": {"HSE06": 0.34, "r²SCAN+rVV10": 0.4, "rev-vdW-DF2": 0.44}}, "charge_with_the_Fermi_level_at_mid_gap": {"HSE06": "0", "screened hybrid": "0", "r²SCAN+rVV10": "0", "rev-vdW-DF2": "0"}, "charges_stable_within_the_gap": {"HSE06": [0], "screened hybrid": [0]}, "charge_transition_levels": [], "agreement_of_the_methods": "HSE06, r²SCAN+rVV10 and rev-vdW-DF2 agree on the sign of the formation energy from the elements, and span 0.10 eV, or 23% of the largest. HSE06, screened hybrid, r²SCAN+rVV10 and rev-vdW-DF2 agree on its charge at mid-gap.", "states": [{"charge": 0, "method": "HSE06", "net_spin_μB": 0, "structure": "One Se lies 0.18 Å outwards from a site of S, with 3 W at 2.53 Å.", "Bader_charges_e": ["Se -0.54"], "one_electron_levels_in_the_gap_eV": {"HSE06": [], "r²SCAN+rVV10 with spin–orbit coupling": []}, "nearest_atoms": ["Se 0.00 0.00 1.81", "W 0.00 -1.88 0.12", "W -1.63 0.94 0.12", "W 1.63 0.94 0.12", "Se 0.00 0.00 -1.54", "S -1.62 2.81 1.63", "S 1.62 -2.81 1.63", "S 3.25 0.00 1.63", "S 1.62 2.81 1.63", "S -3.25 0.00 1.63", "S -1.62 -2.81 1.63"]}], "run_times": ["r²SCAN+rVV10 single point in our DFT code (48 atoms): 16 s on 4 vCPUs (AMD EPYC).", "r²SCAN+rVV10 rough relaxations of the search, up to eight in turn, in our DFT code, 14 runs (48 atoms): 45 to 922 s each on 4 vCPUs (AMD EPYC, Intel Xeon).", "relaxations with a learned potential, and not DFT (48 atoms): 7 s on one shared H100.", "relaxations with the learned potential PET-MAD, and not DFT (48 atoms): 83 s on 16 vCPUs (AMD EPYC).", "r²SCAN+rVV10 single point in our DFT code, 3 runs (108 atoms): 33 to 52 s each on 16 vCPUs (AMD EPYC, Intel Xeon).", "r²SCAN+rVV10 relaxation in our DFT code, 9 runs (108 atoms): 41 to 383 s each on 16 vCPUs (AMD EPYC, Intel Xeon).", "HSE06 single point in our DFT code (108 atoms): 14 s on one H200.", "HSE06 relaxation in our DFT code (108 atoms): 11 s on one H200.", "HSE06 search for a lower electronic state in our DFT code (108 atoms): 42 s on one H200.", "r²SCAN+rVV10 search for a lower electronic state in our DFT code (108 atoms): 410 s on 16 vCPUs (Intel Xeon).", "screened hybrid single point in our DFT code (108 atoms): 34 s on one H200.", "screened hybrid single point with a search for a lower electronic state in our DFT code (108 atoms): 38 s on one H200.", "rev-vdW-DF2 single point in our DFT code (108 atoms): 26 s on 16 vCPUs (AMD EPYC).", "rev-vdW-DF2 relaxation with a search for a lower electronic state in our DFT code (108 atoms): 50 s on 16 vCPUs (AMD EPYC).", "r²SCAN+rVV10 spin–orbit single point in our DFT code (108 atoms): 15 s on one H200.", "r²SCAN+rVV10 spin–orbit single point with a search for a lower electronic state in our DFT code (108 atoms): 18 s on one H200."]}